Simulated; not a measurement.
{"formula": "Ba2Ti6O11N2", "space_group": "Cm", "property": "relaxed structure and formation energy", "method": {"name": "r²SCAN", "program": "dft", "known_error": "On oxides and halides in our tests, it missed measured formation enthalpies by 0.07 eV per atom and volumes by 1% on average. Its competing phases and elements may have used any of our builds. Put on one zero, their energies agreed within 0.13 meV per atom in nine of ten, but about one magnetic run in fifty ended in another state."}, "notes": ["A learned potential took the relaxation's first steps, and DFT finished it. No distortion of lower symmetry was looked for, except any that an order of spins or orbitals brings, so the crystal may be unstable against one.", "The hull is built from a list of measured and predicted phases of these elements, in the same method. Most of those were relaxed by a learned potential and then loosely by DFT, which in a few left the potential's cell as it was.", "In our tests the cohesive energies of 22 transition metals missed by 0.4 eV per atom on average, and a compound carries its elements' errors in proportion.", "A label such as Ba1 counts that element's sites, in the structure's order.", "The formation energy is relative to bcc Ba, ω-Ti (lower in r²SCAN than its usual form), O₂ molecules and N₂ molecules.", "The relaxed crystal is itself among the listed phases, one from the Materials Project.", "The gap in r²SCAN is typically 20 to 30% too narrow, by our tests."], "structure": {"cell": {"a": 15.396, "b": 3.874, "c": 9.194, "beta": 97.98}, "sites": [["Ba", "2a", 0, 0, 0], ["Ba", "2a", 0.099, 0, 0.5383], ["Ti", "2a", 0.3026, 0, 0.9843], ["Ti", "2a", 0.3832, 0, 0.3237], ["Ti", "2a", 0.435, 0, 0.6761], ["Ti", "2a", 0.6652, 0, 0.8581], ["Ti", "2a", 0.7226, 0, 0.2031], ["Ti", "2a", 0.7901, 0, 0.5362], ["O", "2a", 0.2546, 0, 0.1928], ["O", "2a", 0.3079, 0, 0.5186], ["O", "2a", 0.3838, 0, 0.8536], ["O", "2a", 0.4262, 0, 0.1552], ["O", "2a", 0.4762, 0, 0.4687], ["O", "2a", 0.6263, 0, 0.067], ["O", "2a", 0.6834, 0, 0.3806], ["O", "2a", 0.718, 0, 0.6711], ["O", "2a", 0.7952, 0, 0.0152], ["O", "2a", 0.8494, 0, 0.3356], ["O", "2a", 0.909, 0, 0.6475], ["N", "2a", 0.1918, 0, 0.8751], ["N", "2a", 0.549, 0, 0.7643]], "relaxed_in": "r²SCAN", "before_relaxation": {"source": "a calculated one from the Alexandria database", "space_group": "Cm", "cell": {"a": 15.549, "b": 3.904, "c": 9.289, "beta": 98}, "sites": [["Ba", "2a", 0, 0, 0], ["Ba", "2a", 0.0989, 0, 0.5375], ["Ti", "2a", 0.3022, 0, 0.9831], ["Ti", "2a", 0.3836, 0, 0.3229], ["Ti", "2a", 0.4347, 0, 0.6758], ["Ti", "2a", 0.6649, 0, 0.8566], ["Ti", "2a", 0.723, 0, 0.202], ["Ti", "2a", 0.7899, 0, 0.5348], ["O", "2a", 0.2549, 0, 0.1904], ["O", "2a", 0.3072, 0, 0.5176], ["O", "2a", 0.3838, 0, 0.8534], ["O", "2a", 0.4282, 0, 0.1567], ["O", "2a", 0.4761, 0, 0.4689], ["O", "2a", 0.6269, 0, 0.0654], ["O", "2a", 0.683, 0, 0.3782], ["O", "2a", 0.7173, 0, 0.6692], ["O", "2a", 0.796, 0, 0.0137], ["O", "2a", 0.8495, 0, 0.3347], ["O", "2a", 0.9083, 0, 0.6472], ["N", "2a", 0.1918, 0, 0.8731], ["N", "2a", 0.5487, 0, 0.7638]]}}, "values": {"formation_energy_eV_per_atom": -3.087, "energy_above_hull_meV_per_atom": 26, "cohesive_energy_eV_per_atom": 6.56, "band_gap_eV": 2.53, "gap_is_direct": false, "least_direct_gap_eV": 2.56, "density_g_per_cm3": 4.68, "volume_Å3_per_atom": 12.93, "magnetic_order": "none", "dimensions_of_bonding": 3, "is_polar": true, "nearest_neighbours_Å": {"Ti–O": 1.77, "Ti–N": 1.83, "Ba–O": 2.72}, "neighbours": {"Ba1": "7 O at 2.74 to 3.18 Å and 3 N (2 at 3.08 and 1 at 3.31 Å) [1 more O at 3.35 Å]", "Ba2": "8 O (6 at 2.72 to 2.84 and 2 at 3.22 to 3.24 Å) and 3 N (2 at 3.02 and 1 at 3.22 Å)", "Ti1 and Ti3": "5 O at 1.85 to 2.29 Å and 1 N at 1.83 to 1.86 Å", "Ti2 and Ti5": "6 O at 1.77 to 2.27 Å [TiO₆ octahedron, uneven bonds, angles 78 to 107°]", "Ti4": "3 N (1 at 1.88 and 2 at 1.98 Å) and 3 O (1 at 2.00, 1 at 2.09 and 1 at 2.30 Å) [TiN₃O₃ octahedron, uneven bonds, angles 76 to 102°]", "Ti6": "6 O at 1.78 to 2.17 Å [TiO₆ octahedron, uneven bonds, angles 78 to 105°]", "O1 and O10": "4 Ti at 2.00 to 2.17 Å", "O2": "4 Ti (2 at 1.97 and 2 at 2.27 Å, the nearest two 160° apart) and 1 Ba at 3.24 Å", "O3": "2 Ti at 1.85 and 1.91 Å (162° apart) and 2 Ba at 2.85 Å", "O4, O5 and O6": "2 Ti (1 at 1.77 to 1.82 and 1 at 2.09 to 2.29 Å) (103 to 111° apart) and 2 Ba at 2.72 to 2.75 Å", "O7": "2 Ti at 1.82 and 2.02 Å (107° apart) and 2 Ba at 2.84 Å", "O8": "2 Ti at 1.78 and 2.00 Å (165° apart) and 2 Ba at 2.82 Å", "O9": "4 Ti (2 at 1.96, 1 at 2.18 and 1 at 2.30 Å) and 1 Ba at 3.18 Å", "O11": "3 Ti (1 at 1.97 and 2 at 1.99 Å) and 1 Ba at 3.22 Å", "N1": "3 Ti (1 at 1.86 and 2 at 1.98 Å) and 2 Ba at 3.22 and 3.31 Å", "N2": "2 Ti at 1.83 and 1.88 Å (179° apart) and 4 Ba (2 at 3.02 and 2 at 3.08 Å)"}, "shortest_distances_of_other_pairs_Å": {"Ti–Ti": 2.98, "Ba–Ti": 3.52, "Ba–Ba": 3.87}, "lowest_mixture_of_other_formulas": [{"formula": "Ba4Ti13O30", "space_group": "Cmce", "share_of_atoms": 0.622, "formation_energy_eV_per_atom": -3.389, "structure_is_from": "the Materials Project"}, {"formula": "BaTiO3", "space_group": "R3m", "share_of_atoms": 0.212, "formation_energy_eV_per_atom": -3.408, "structure_is_from": "the Materials Project"}, {"formula": "Ti8N9", "space_group": "P-1", "share_of_atoms": 0.152, "formation_energy_eV_per_atom": -1.872, "structure_is_from": "our own calculations"}, {"formula": "N2", "space_group": "Pa-3", "share_of_atoms": 0.015, "formation_energy_eV_per_atom": -0.016, "structure_is_from": "the Materials Project"}], "energy_above_that_mixture_meV_per_atom": 26}, "notes_on_the_results": {"notes": ["Through its 7 O and 3 N, Ba1 shares faces with 3 Ba and 4 Ti, edges with 2 Ti, and corners with 2 Ba and 7 Ti. Through its 8 O and 3 N, Ba2 shares faces with 3 Ba and 6 Ti, and corners with 2 Ba and 8 Ti. Through its 3 to 6 O and 0 to 3 N, each Ti shares faces with 0 to 4 Ba, edges with 0 to 2 Ba and 3 to 6 Ti, and corners with 1 to 5 Ba and 2 to 4 Ti (Ti–O/N–Ti 149 to 179°).", "Another structure of this formula, one from the Materials Project in space group Cm too but with its atoms arranged differently, lies 10 meV per atom below the crystal. That structure has a formation energy of −3.097 eV per atom and 12.8 Å³ per atom, and is listed with 21 atoms in its primitive cell. On its own mesh of k-points, that structure's gap is 2.2 eV in r²SCAN.", "No moments survive from a start with parallel spins.", "The band gap is indirect, from Γ to the zone-boundary point k = (1, 0, −0.5). The least direct gap lies at Γ. Here k is in the reciprocal axes of the conventional cell."]}, "run_times": {"relaxation_and_ground_state": ["The learned potential PET-MAD, first guess at the structure, which DFT may not use (21 atoms): 23 s on 4 vCPUs (AMD EPYC).", "r²SCAN single point (21 atoms, 36 k-points, spin-polarised): 31 s on 4 vCPUs (AMD EPYC).", "r²SCAN single point (21 atoms, 144 k-points): 19 s on 16 vCPUs (AMD EPYC).", "r²SCAN relaxation (21 atoms, 36 k-points, 7 steps): 13 s on 16 vCPUs (AMD EPYC).", "r²SCAN single point with band energies (21 atoms, 36 k-points, bands at 99 k-points): 32 s on 16 vCPUs (AMD EPYC).", "r²SCAN single point with band energies (21 atoms, 36 k-points, bands at 20 k-points): 25 s on 4 vCPUs (AMD EPYC).", "Together these used 22 vCPU-minutes."]}}